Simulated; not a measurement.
{"formula": "Sr2Mg6Ag3", "space_group": "P-62m", "property": "orbital make-up of the electronic states", "method": {"name": "r²SCAN, with Löwdin's projections of the states", "program": "our DFT code", "known_error": "In our tests on 61 crystals, our DFT code and VASP agreed within 0.05 eV on a centre and 1 point on a share nine times in ten, but another choice of orbitals often changes a share by 10 to 60% of itself, and typically moves a centre by 0.1 eV, or by 0.3 for an early metal's d and 0.7 for a metal's p."}, "notes": ["Our DFT code projects the states on free atoms' orbitals, made orthogonal by Löwdin's method, and our own script averages over energy, so counts and shares are approximate.", "A shell's centre is the mean energy of the middle 80% of its filled states, over all its element's atoms, and its marks are the means around their 10% and 90% points. Its count includes its share of the bonds, so a formally empty shell has one too.", "Energies are from the Fermi level, and states are counted down to −12 eV. A shell may have gaps between its marks, so its centre is a mean and needn't be a level. Weight in a distant band can pull a mark far out, and the centre too.", "Densities of states are of both spins, and are converged to about 5%, except beside narrow peaks and in dips. Those at the Fermi level are averaged over about 0.1 eV, so beside a steep edge they take in its tail.", "The empty d shell of Sr is projected on for the shares, and not for the counts.", "The d shell of Sr is wide enough to take in part of the neighbours' states, so its weight at the Fermi level can be too high."], "caution": "Some of these results are doubtful; see the notes after them.", "values": {"filled_shells": {"Ag 4d": {"electrons_per_atom": 9.9, "centre_eV": -5.19, "lower_mark_eV": -5.4, "upper_mark_eV": -5.0}}, "states_at_the_fermi_level_per_eV_per_atom": 0.55, "mean_states_per_eV_per_atom_in_ranges_from_the_fermi_level": {"−1.5 to 0 eV": 0.4, "−0.3 to 0 eV": 0.52, "0 to 0.3 eV": 0.6, "0 to 1.5 eV": 0.53}, "shares_at_the_fermi_level_percent": {"Sr 4d": 29, "Ag 4d": 1, "the rest": 70}, "states_at_the_fermi_level_per_eV_per_atom_of_its_element": {"Sr 4d": 0.87, "Ag 4d": 0.027}}, "structure": {"cell": {"a": 8.561, "c": 4.535}, "sites": [["Sr", "2c", "1/3", "2/3", 0], ["Mg", "3f", 0.2035, 0, 0], ["Mg", "3g", 0.7141, 0, 0.5], ["Ag", "3g", 0.3843, 0, 0.5]], "relaxed_in": "r²SCAN", "starting_structure": "a calculated one from the Alexandria database"}, "ground_state": {"method": "r²SCAN", "program": "our DFT code", "energy_above_hull_meV_per_atom": 93, "magnetic_order": "none"}, "notes_on_the_results": {"notes": ["Within 1.5 eV of the Fermi level the density of states, per eV and atom and averaged over about 0.1 eV, is highest (0.61) at +0.15 eV. Within 1.5 eV of the Fermi level it is lowest (0.24) at −1.20 eV.", "The rest of the states lies in shells that aren't named, such as most elements' outer s, or in no orbital, as between the atoms. At the Fermi level it is so large that the named shells are a poor description. Most metals' empty p shells aren't projected on, so their neighbours' counts and shares take in part of that weight."]}, "run_times": {"this_property": ["Our DFT code, r²SCAN single point with density of states, 2 runs (11 atoms, 200 k-points, 1,215-point k-mesh for the density of states): 22 to 25 s each on 16 vCPUs (AMD EPYC).", "Of these, the runs added for the analysis of the shells (methods run: r²SCAN) used 5.9 vCPU-minutes.", "Of these, the runs added for the analysis of the Fermi level (methods run: r²SCAN) used 6.7 vCPU-minutes.", "A calculation may also rest on runs that weren't added for it."]}}